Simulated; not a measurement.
{"formula": "Ba3MgW2O9", "space_group": "C2", "property": "dielectric response", "method": {"name": "r²SCAN+U (U = 3 eV on W) finite displacements for the vibrations and the Born charges, by forces and Berry phases, and HSE06 perturbation theory for the electronic permittivity, at 0 K, in its magnetic order", "program": "dft", "known_error": "In our tests of this method on magnetic insulators in which HSE06 gave a value, most of them with a U, the electronic permittivity was typically 5% from the measured one (12 crystals, whose mean errors reached 10%), and the static one typically 7% (15, many measured at room temperature, whose mean errors reached 21%), but no tested crystal had a moment on a 4d or 5d metal."}, "notes": ["Perturbation theory here doesn't take r²SCAN with spin, so the electronic permittivity is HSE06's, on the same structure.", "The indices and the reflectance, at normal incidence, hold well below the gap and above the vibrations, and the polarisability is by Clausius and Mossotti's relation. A single permittivity is a mean over directions, and the single index and the reflectance follow from the mean electronic permittivity. The principal indices are listed lowest first, and the birefringence is their spread.", "Tensors have x along a and y in the plane of a and b, and a Born tensor is that of the atom at its site's listed position, with a row for each direction of the field. An element's sites are numbered in the structure's order.", "The listed frequencies are harmonic, at Γ and transverse, with each degenerate set given once. Stability away from Γ wasn't calculated.", "The static permittivity is for a cell that keeps its shape, so it leaves out any part from a piezoelectric strain.", "The values leave out spin–orbit coupling.", "The remaining notes are on the crystal's structure and ground state.", "The gap in r²SCAN+U may be too narrow, but a U on Mo or W can also open a gap in a crystal that is really a metal.", "The magnetic orders were compared without spin–orbit coupling, which is strong on W, and can change which is lowest.", "r²SCAN+U can choose the wrong magnetic order, or give one to a crystal that really has none.", "A U can give moments to a compound with one d electron that really has none, as it does the metal SrVO₃, and VO₂, whose ions really pair.", "With a U, an order of the d orbitals can distort a crystal far more than it really does."], "caution": "Some of these results are doubtful; see the notes after them.", "values": {"static_permittivity": 22.2, "electronic_permittivity": 5.73, "ionic_permittivity": 16.4, "refractive_index": 2.39, "principal_refractive_indices": [2.305, 2.404, 2.47], "birefringence": 0.165, "reflectance_below_the_gap": 0.169, "electronic_polarisability_Å3_per_formula_unit": 29.6, "static_permittivity_tensor": [[21.6, 0, 0.2], [0, 23.6, 0], [0.2, 0, 21.2]], "electronic_permittivity_tensor": [[6.1, 0, -0.05], [0, 5.78, 0], [-0.05, 0, 5.31]], "born_charges_e": [{"site": "Ba1", "mean": 2.73, "tensor": [[3.05, 0, -0.05], [0, 3.19, 0], [0.03, 0, 1.94]]}, {"site": "Ba2", "mean": 2.85, "tensor": [[2.6, 0.07, 0.08], [0.07, 2.65, -0.06], [0.05, 0.01, 3.28]]}, {"site": "Mg", "mean": 2.95, "tensor": [[2.81, 0, 0.08], [0, 2.86, 0], [-0.02, 0, 3.2]]}, {"site": "W", "mean": 5.98, "tensor": [[5.93, -0.54, 0.13], [-0.51, 6.28, -1.02], [0.02, -0.73, 5.73]]}, {"site": "O1", "mean": -2.57, "tensor": [[-4.01, 0, 1.75], [0, -1.6, 0], [0.88, 0, -2.11]]}, {"site": "O2", "mean": -2.57, "tensor": [[-2.15, -0.52, -0.52], [-0.45, -2.9, -0.68], [-0.52, -0.83, -2.65]]}, {"site": "O3", "mean": -2.64, "tensor": [[-2.25, 0.51, -0.37], [0.54, -2.98, 0.85], [-0.45, 0.93, -2.69]]}, {"site": "O4", "mean": -2.58, "tensor": [[-2.92, -0.13, 0.62], [0.04, -2.02, -0.25], [1.03, -0.11, -2.81]]}, {"site": "O5", "mean": -2.59, "tensor": [[-2.14, 0.85, -0.84], [0.85, -3.26, 1.4], [-0.58, 0.95, -2.38]]}], "infrared_active_frequencies_cm-1": [101, 103, 104, 105, 109, 111, 133, 133, 140, 156, 157, 175, 185, 185, 194, 198, 251, 259, 268, 270, 281, 291, 299, 307, 309, 317, 319, 346, 349, 365, 378, 397, 406, 529, 545, 562, 578, 601, 620, 644, 769, 789], "permittivity_that_each_adds": [0.01, 0.04, 0.04, 0.13, 0.08, 0.06, 1.61, 1.41, 1.38, 0.04, 0.03, 0.0, 0.1, 0.06, 0.24, 0.23, 2.07, 0.43, 0.02, 0.9, 1.86, 1.07, 0.59, 1.25, 0.74, 0.13, 0.52, 0.06, 0.0, 0.0, 0.06, 0.01, 0.0, 0.38, 0.14, 0.14, 0.26, 0.07, 0.09, 0.15, 0.02, 0.0], "other_optical_frequencies_cm-1": [], "highest_polar_longitudinal_frequency_cm-1": 789}, "structure": {"cell": {"a": 10.052, "b": 5.722, "c": 7.056, "beta": 90.91}, "sites": [["Ba", "2a", 0, 0, 0], ["Ba", "4c", 0.1667, 0.4935, 0.3391], ["Mg", "2b", 0, 0.9993, 0.5], ["W", "4c", 0.1658, 0.4955, 0.8272], ["O", "2a", 0, 0.4971, 0], ["O", "4c", 0.0864, 0.2503, 0.6745], ["O", "4c", 0.0872, 0.7345, 0.6806], ["O", "4c", 0.1725, 0.9902, 0.3271], ["O", "4c", 0.2472, 0.2667, 0.0014]], "relaxed_in": "r²SCAN+U (U = 3 eV on W)", "starting_structure": "a calculated one from the Alexandria database"}, "ground_state": {"method": "r²SCAN+U", "program": "dft", "energy_above_hull_meV_per_atom": 43, "magnetic_order": "antiferromagnetic"}, "notes_on_the_results": {"notes": ["Of the 16.4 that the ions add to the mean permittivity, 2.07 comes from the vibration at 251 cm⁻¹ (kinetic energy 83% O and 16% W), 1.86 from that at 281 cm⁻¹ (58% Mg and 35% O) and 1.61 from that at 133 cm⁻¹ (64% Ba, 23% W and 12% O). The lowest vibration that adds 0.1 or more is at 105 cm⁻¹ (86% Ba and 13% W), and adds 0.13. The polar vibrations' mean frequency, weighted by what each adds and taken over inverse squares, is 199 cm⁻¹.", "The lowest optical vibration's kinetic energy is 90% Ba, and the highest one's 97% O.", "Where the gap without exact exchange is narrow or closed, as it is here, HSE06's electronic permittivity can be far off.", "For comparison, the crystal was relaxed again and calculated wholly in PBEsol, with a U of 6.2 eV on W. Its volume there is 1.3% smaller. Its gap on the k-mesh is then 1.36 eV. That gives a mean electronic permittivity of 5.16 and a static one of 22.7, with the lowest vibration at 97 cm⁻¹. That relaxation, and any run in PBEsol with phonons or Berry phases, count in this record's times, but not in its values.", "The remaining notes are on the crystal's structure and ground state.", "The crystal's relaxation began in space group P-3m1 with 15 atoms in the primitive cell, and didn't keep that symmetry.", "The lowest calculated mixture of competing phases rests on the fitted energy of W, with which that metal's compounds are usually off by 0.1 eV for each of its atoms, and seldom by over 0.3. Alloys and other metal-rich compounds of W are left out in r²SCAN+U, and one of them might lower the mixture."]}, "run_times": {"this_property": ["r²SCAN+U finite-difference Γ-point phonons with their ground state (30 atoms, 60 k-points, spin-polarised): 87 min on 16 vCPUs (Intel Xeon).", "r²SCAN+U single point with Berry-phase polarisation, 46 runs (30 atoms, 168 k-points, spin-polarised): 93 s to 8.5 min each on 16 vCPUs, summing to 3.0 h.", "HSE06 single point (30 atoms, 18 k-points, spin-polarised): 17 min on 16 vCPUs (Intel Xeon).", "HSE06 DFPT permittivity and Born charges with their ground state (30 atoms, 18 k-points, further k-points of its own for the field's response, spin-polarised): 24 min on 32 vCPUs (Intel Xeon).", "PBEsol+U single point, 2 runs (30 atoms, 24 k-points, spin-polarised): 81 to 91 s each on 4 vCPUs (Intel Xeon).", "PBEsol+U search for the lowest filling of the orbitals (30 atoms, 8 k-points, spin-polarised, light settings): 7.1 min on 4 vCPUs (Intel Xeon).", "PBEsol+U relaxation, 2 runs (30 atoms, spin-polarised): 20 s (24 k-points, 10 steps) and 49 s (96 k-points, 2 steps) on 16 vCPUs.", "PBEsol+U single point with band energies, 4 runs (30 atoms, 96 k-points, spin-polarised): from 24 s (bands at 10 k-points) to 2.1 min (bands at 74 k-points) on 16 vCPUs, summing to 4.7 min.", "PBEsol+U DFPT Γ-point phonons, permittivity and Born charges with their ground state (30 atoms, 72 k-points, further k-points of its own for the field's response, spin-polarised): 5.5 min on 16 vCPUs (AMD EPYC).", "Together these used 92 vCPU-hours."]}}